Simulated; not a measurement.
{"formula": "C6H6Cl2CuN4", "space_group": "P-1", "property": "magnetic ground state among collinear orders", "method": {"name": "r²SCAN+rVV10", "program": "dft", "known_error": "On insulators without a U in our tests, it told rightly whether a magnet has a net moment or is an antiferromagnet in 124 of 135, missed measured ordered moments by 0.4 μB on average, and gave an order to 9 of 22 that really have none. Its competing phases and elements may have used any of our builds. Put on one zero, their energies agreed within 0.13 meV per atom in nine of ten, but about one magnetic run in fifty ended in another state."}, "notes": ["The moments are spins alone, and a site's is that within a sphere whose radius is about 0.4 of its atom's shortest bond.", "A label such as N1 counts that element's sites, in the structure's order.", "Another structure of this formula may hold other molecules, as an isomer does, and then isn't a form of the same compound.", "Without a U, the gap in r²SCAN+rVV10 of a compound with moments on an open d shell can be several times too narrow."], "caution": "Some of these results are doubtful; see the notes after them.", "values": {"magnetic_order": "ferromagnetic", "kind_of_order_is_decided_in_this_method": false, "net_moment_μB_per_formula_unit": 1.0, "magnetisation_T": 0.052, "site_moments_μB": {"Cu": 0.59, "N1": 0.05, "Cl1": 0.1, "Cl2": 0.09}, "list_of_orders": [{"order": "spins opposed in none of the Cu–Cu pairs at 3.37 Å, all at 3.80 Å, none at 7.79 Å and all at 8.19 Å", "energy_meV_per_magnetic_atom": -0.8}, {"order": "spins opposed in none of the Cu–Cu pairs at 3.37 Å, all at 3.80 Å, all at 7.79 Å and none at 8.19 Å", "energy_meV_per_magnetic_atom": -0.7}, {"order": "spins opposed in none of the Cu–Cu pairs at 3.37 Å, none at 3.80 Å, none at 7.79 Å and all at 8.19 Å", "energy_meV_per_magnetic_atom": -0.6}, {"order": "spins opposed in none of the Cu–Cu pairs at 3.37 Å, none at 3.80 Å, all at 7.79 Å and none at 8.19 Å", "energy_meV_per_magnetic_atom": -0.5}, {"order": "spins opposed in all of the Cu–Cu pairs at 3.37 Å, all at 3.80 Å, all at 7.79 Å and none at 8.19 Å", "energy_meV_per_magnetic_atom": -0.5}, {"order": "parallel spins", "energy_meV_per_magnetic_atom": 0}]}, "structure": {"cell": {"a": 6.693, "b": 7.91, "c": 9.668, "alpha": 67.99, "beta": 71.57, "gamma": 90.39}, "sites": [["Cu", "2i", 0.2052, 0.4217, 0.0588], ["C", "2i", 0.2131, 0.1786, 0.3778], ["C", "2i", 0.2158, 0.1369, 0.5292], ["C", "2i", 0.2377, 0.2803, 0.576], ["C", "2i", 0.2614, 0.4598, 0.4676], ["C", "2i", 0.263, 0.4914, 0.3159], ["C", "2i", 0.2973, 0.6835, 0.195], ["N", "2i", 0.2356, 0.3528, 0.2728], ["N", "2i", 0.307, 0.6716, 0.045], ["N", "2i", 0.3491, 0.8189, 0.928], ["N", "2i", 0.3889, 0.9431, 0.8129], ["H", "2i", 0.1682, 0.7591, 0.231], ["H", "2i", 0.1922, 0.0734, 0.3354], ["H", "2i", 0.1984, -0.0054, 0.61], ["H", "2i", 0.236, 0.253, 0.6951], ["H", "2i", 0.281, 0.5751, 0.4992], ["H", "2i", 0.4478, 0.757, 0.1787], ["Cl", "2i", 0.1652, 0.1363, 0.0686], ["Cl", "2i", 0.2067, 0.5498, 0.8068]], "relaxed_in": "r²SCAN+rVV10", "starting_structure": "a measured one from the Crystallography Open Database"}, "ground_state": {"method": "r²SCAN+rVV10", "program": "dft", "energy_above_hull_meV_per_atom": 330}, "notes_on_the_results": {"notes": ["By their coarse meshes of k-points, the list's energies can be several meV off.", "The lowest orders that were compared lie within 1 meV per magnetic atom of each other, so in this method the crystal would order only below about 10 K, if at all, unless other pairs of spins couple more strongly.", "Another structure of this formula, in space group P2_1, lies 150 meV per atom below the crystal.", "The magnetic order is undecided, since the lowest states are too close to rank with confidence. One of them has opposed spins and no net moment, and the values are for another.", "No state is clearly lower than this one, of those found from 17 collinear starts. The list's distances and energies, per Cu, are from rougher runs with fewer k-points, on the structure relaxed from parallel spins. With the full k-points, and relaxed only where that promised a gain, the best other state lies 0.5 meV per Cu lower. That is so slight that parallel spins are shown by convention. The gap depends on the order: in r²SCAN+rVV10 and on the same k-points, another state, with opposed spins and no net moment, has a gap that is 0.08 eV wider. The list leaves out further states, from −0.3 up."]}}